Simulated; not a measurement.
{"formula": "RbBa2P5O15", "space_group": "Pc", "property": "an insulator's quasiparticle gap, as photoemission measures it", "method": {"name": "G₀W₀, starting from the crystal as relaxed in r²SCAN", "program": "dft", "settings": {"start": "HSE06"}, "as_run": ["G₀W₀ from HSE06, by the DFT code, on the structure that r²SCAN relaxed in the DFT code, with the screening's full dependence on frequency and without spin–orbit coupling or phonons."], "by_quantity": ["band gap, least direct gap: G₀W₀ from HSE06"], "in_general": "One step of many-body perturbation theory corrects a starting functional's band edges for screened exchange and correlation. Excitons, phonons and spin–orbit coupling, which usually lower absorption edges, are left out. Started from r²SCAN it averaged 0.1 eV above 24 simple solids' measured gaps, and started from HSE06 0.3, scattering by 0.2. From r²SCAN, shallow filled d levels left gaps too narrow, by 1.4 eV in CuCl and 0.5 in ZnO, probably partly because our basis is incomplete. The DFT code calculates the quasiparticle levels. Our own scripts extrapolate them in plane waves and k-points, interpolate the corrections onto the crystal's denser bands, and for heavy atoms may estimate spin–orbit coupling from its effect in r²SCAN."}, "notes": ["G₀W₀ from HSE06, by the DFT code, on the structure that r²SCAN relaxed in the DFT code, with the screening's full dependence on frequency and without spin–orbit coupling or phonons."], "structure": {"cell": {"a": 8.716, "b": 7.334, "c": 13.935, "beta": 128.48}, "sites": [["Rb", "2a", 0, 0.1412, 0.0004], ["Ba", "2a", 0.1829, 0.3402, 0.3788], ["Ba", "2a", 0.5922, 0.3707, 0.2904], ["P", "2a", 0.0921, 0.3933, 0.6082], ["P", "2a", 0.3924, 0.158, 0.985], ["P", "2a", 0.4161, 0.152, 0.7836], ["P", "2a", 0.7601, 0.3456, 0.6195], ["P", "2a", 0.8058, 0.0494, 0.1866], ["O", "2a", 0.1987, 0.455, 0.1986], ["O", "2a", 0.2353, 0.2242, 0.646], ["O", "2a", 0.2953, 0.013, 0.4789], ["O", "2a", 0.3289, 0.2117, 0.8533], ["O", "2a", 0.361, 0.3239, 0.0338], ["O", "2a", 0.4242, 0.049, 0.2773], ["O", "2a", 0.5777, 0.3591, 0.4899], ["O", "2a", 0.5896, 0.2674, 0.8291], ["O", "2a", 0.621, 0.1231, 0.0555], ["O", "2a", 0.7587, 0.1634, 0.6816], ["O", "2a", 0.8112, 0.1244, 0.2882], ["O", "2a", 0.8167, 0.4961, 0.7075], ["O", "2a", 0.9364, 0.2987, 0.616], ["O", "2a", 0.979, 0.0825, 0.1922], ["O", "2a", 0.9947, 0.435, 0.4769]], "relaxed_in": "r²SCAN", "starting_structure": "a measured one from the Crystallography Open Database"}, "values": {"band_gap_by_G₀W₀_from_HSE06_in_eV": 9.23, "least_direct_gap_by_G₀W₀_from_HSE06_in_eV": 9.24, "excess_of_the_least_direct_gap_over_the_band_gap_by_G₀W₀_from_HSE06_in_eV": 0.01}, "notes_on_the_results": {"notes": ["Band gap by G₀W₀: 9.23 eV, indirect, from the zone-boundary point k = (0, 0.5, 0) to Γ. The least direct gap is 9.24 eV, at Γ. Other k-points, in another valley or along a flat band, lie so near an edge in energy that whether the gap is direct is too close to tell. Taken at face value, the valence band is about as high at the zone-boundary point k = (0.5, 0.5, 0) as at the zone-boundary point k = (0, 0.5, 0). In r²SCAN the valence-band top is at the zone-boundary point k = (0.5, 0.5, 0), where G₀W₀'s band is too near its own top to tell which is higher. Here k is in the reciprocal axes of the conventional cell.", "In HSE06, G₀W₀'s two edge states lie 7.16 eV apart. With bare exact exchange in place of HSE06's exchange and correlation they would lie 15.6 eV apart, so screening takes back 6.4 eV. The quasiparticles' weights Z are 0.83 at the top and 0.89 at the bottom.", "Convergence: 8 k-points, with the screening and the empty bands cut off at 100 eV, give an unconverged 8.60 eV. Extrapolating the mesh, from 4 and 8 points, changes that by −0.01 eV. Extrapolating the basis, by runs with harder PAW files and cutoffs of up to 260 eV on a coarser mesh, from r²SCAN, and by a remainder that is fitted to higher cutoffs in small cells, changes it by +0.64 eV. The numerical error is about ±0.10 eV, mostly from the basis.", "Spin–orbit coupling changes r²SCAN's gap by under 0.02 eV."], "on_the_method": {"caveats": ["The numerical error is about ±0.10 eV, mostly from the basis."], "uncertainty_of_the_calculation": {"band gap": "0.1 eV"}}}, "run_times": {"this_calculation": ["G₀W₀@HSE06 quasiparticle energies with their ground state (46 atoms, 4 k-points, 1,727 bands, 100 eV screening cutoff): 66 s on 16 vCPUs (AMD EPYC).", "G₀W₀@HSE06 quasiparticle energies with their ground state (46 atoms, 8 k-points, 1,727 bands, 100 eV screening cutoff): 88 s on 60 vCPUs (AMD EPYC).", "G₀W₀@r²SCAN quasiparticle energies with their ground state (46 atoms, 2 k-points, 1,727 bands, 100 eV screening cutoff): 2.6 min on 4 vCPUs (Intel Xeon).", "G₀W₀@r²SCAN quasiparticle energies with their ground state (46 atoms, 2 k-points, 1,848 bands, 105 eV screening cutoff): 41 s on 16 vCPUs (AMD EPYC).", "G₀W₀@r²SCAN quasiparticle energies with their ground state, 2 runs (46 atoms, 2 k-points): 57 s (3,500 bands, 165 eV screening cutoff) and 2.9 min (6,782 bands, 260 eV screening cutoff) on 60 vCPUs (AMD EPYC).", "r²SCAN single point with band energies (46 atoms, 18 k-points, bands at 1 k-point): 11 s on 16 vCPUs (AMD EPYC).", "r²SCAN+SOC single point with band energies (46 atoms, 18 k-points, with a search for the band edges over many further k-points): 59 s on 16 vCPUs (AMD EPYC).", "Together these used 6.3 vCPU-hours."]}}